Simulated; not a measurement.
{"formula": "Cd4TeSe2S", "space_group": "I-42m", "property": "point defect", "of": {"defect": "Se vacancy"}, "method": {"name": "DD-RSH-CAM supercell at one k-point, with the atoms held where r²SCAN+rVV10 left them after a search in PBEsol, and corrected for its size", "program": "VASP 6.6.1, with our DFT code for the band gap and the permittivities, and pydefect 0.10.1 for the correction", "known_error": "Seven anion vacancies' levels were 0.2 eV from measured ones on average."}, "notes": ["Charges from +2 to 0 were calculated, in a supercell of 48 atoms whose images lie 11.5 Å apart. There, at one mean-value k-point, away from Γ, VASP relaxed seven defect structures with PBEsol, and then, with r²SCAN+rVV10, the best at each charge that the defect held. A relaxation stops, often at its first step in the second functional, once it is predicted to gain under 4 meV more in the first or 8 meV in the second, and that gain is counted. One that runs out of steps may have up to 50 meV left. The size correction (after Kumagai and Oba) uses a static permittivity of 10.0.", "The remaining notes are on the crystal's structure and ground state.", "Without spin–orbit coupling, a narrow gap in r²SCAN+rVV10 of a compound of Sb, Te, Hg or Tl can be too wide as well as too narrow.", "With spin–orbit coupling a gap in r²SCAN+rVV10 is usually too narrow, so it needn't be nearer the real one than the gap without."], "caution": "Some of these results are doubtful; see the notes after them.", "values": {"host_band_gap_eV": 2.01, "stable_charges": [2, 0], "further_charges_may_be_stable": true, "transition_levels": [{"charges": "+2/0", "above_valence_band_eV": 1.36, "below_conduction_band_eV": 0.64}]}, "structure": {"cell": {"a": 6.148, "c": 12.239}, "sites": [["Cd", "8i", 0.2318, 0.2318, 0.6266], ["Te", "2a", 0, 0, 0], ["Se", "4d", 0, 0.5, 0.25], ["S", "2b", 0, 0, 0.5]], "relaxed_in": "r²SCAN+rVV10", "starting_structure": "a calculated one from the Alexandria database"}, "ground_state": {"method": "r²SCAN+rVV10", "program": "our DFT code", "energy_above_hull_meV_per_atom": 11, "magnetic_order": "none"}, "notes_on_the_results": {"notes": ["VASP then ran DD-RSH-CAM on three of the defect's structures and on the perfect cell, with the atoms held. Those are the states that were stable in r²SCAN or might become so, and the hybrid hasn't tested any other charge. The valence-band top is the perfect cell's highest level, moved by r²SCAN's step from its k-point to the true top, and the gap of 2.0 eV is DD-RSH-CAM's by our DFT code. These values leave out spin–orbit coupling, which narrows the ground state's gap by 0.12 eV. DD-RSH-CAM's share of exact exchange falls from 100% at short range to 15% at long range, which is the inverse of the crystal's electronic permittivity, and is half way between at 0.4 Å.", "As the Fermi level rises through the gap, the defect's charge goes from +2 to 0. (+2/0) lies 1.36 eV above the valence-band top and 0.64 eV below the conduction-band bottom. It takes more than one electron at once (negative U), and there the charge +1 lies 0.50 eV higher. No negative state was found to be stable in the gap.", "Counting from the valence-band top, the study from r²SCAN+rVV10's energies, in HSE06's gap of 1.6 eV, has (+2/0) at 0.86 eV. That puts (+2/0) 0.69 eV below HSE06's conduction-band bottom.", "At a charge of +2, its 4 nearest Cd (at first 2.65 Å away) move about 0.65 Å outwards. At a charge of 0, its 4 nearest Cd (at first 2.65 Å away) move by up to 0.7 Å outwards and 0.7 Å inwards.", "No run was made at a negative charge, since the search stops where PBEsol shows no level of the defect's own for more electrons, so such a state isn't ruled out."]}, "run_times": {"this_property": ["Our DFT code, r²SCAN DFPT permittivity and Born charges with their ground state (8 atoms, 5×5×5 k-mesh, 7×7×7 k-mesh for the density and further k-points of its own for the field's response): 80 s on 16 vCPUs (AMD EPYC).", "Our DFT code, RPA@r²SCAN dielectric matrix at one q-point with its ground state (8 atoms, 4 k-points, 965 empty bands, 150 eV screening cutoff): 26 s on 16 vCPUs (AMD EPYC).", "Our DFT code, DD-RSH-CAM single point (8 atoms, 75 k-points): 50 s on 16 vCPUs (AMD EPYC).", "Our DFT code, r²SCAN single point, 2 runs (8 atoms): 5 s (36 k-points) and 15 s (200 k-points) on 4 vCPUs (AMD EPYC).", "Our DFT code, r²SCAN single point with band energies, 2 runs (8 atoms, 36 k-points): 4 s (bands at 3 k-points) and 19 s (bands at 49 k-points) on 4 vCPUs.", "Our DFT code, HSE06 single point (8 atoms, 75 k-points): 49 s on 16 vCPUs (AMD EPYC).", "Our DFT code, r²SCAN single point with band energies (8 atoms, 75 k-points, bands at 4 k-points): 10 s on 4 vCPUs (AMD EPYC).", "Our DFT code, r²SCAN DFPT Γ-point phonons, permittivity and Born charges with their ground state (8 atoms, 5×5×5 k-mesh, 7×7×7 k-mesh for the density and further k-points of its own for the field's response): 66 s on 16 vCPUs (AMD EPYC).", "pydefect, finite-size charge corrections, 8 runs: 2 to 3 s each on 4 vCPUs, summing to 18 s.", "Its runs, timed or not, include those on the perfect crystal, and the semilocal search for the defect's structures."]}}